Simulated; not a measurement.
{"formula": "Sr2LaPd4Ge4", "space_group": "Immm", "property": "optical response and colour of a metal", "method": {"name": "r²SCAN", "program": "dft", "known_error": "In our tests on 21 metals, its reflectance near 633 nm missed the measured one by 4 percentage points in the median, but by 19 to 28 in copper, TiN and AuAl₂, and in an earlier test by 38 in VN."}, "notes": ["The spectrum is that of independent particles, without local fields or spin–orbit coupling. The free electrons' damping isn't calculated, but taken as 0.1 eV. The transitions between bands are smeared by 0.1 eV, and their lifetimes, which would smooth peaks and dips, are left out.", "A reflectance is a flat surface's at normal incidence, and the colour is that of its mirror reflection in daylight. They and ε are means over polarisations. The film is free-standing and has that mean ε, and the sunlight is AM1.5G. The sphere is far smaller than the wavelength, and a value for a range is a mean over photon energy.", "r²SCAN misplaces the f levels of La, so the transitions from or to them are unreliable.", "The lowest plasmon is taken as the first energy at which ε₁ rises through zero with an ε₂ under 2, or under 5 if that zero is sharp. The strongest peak of energy loss can lie far higher. Over 8 eV ε₁ often grazes zero, so the plasmon can be many eV wide, and another zero could have counted. Its energy hasn't been tested against measurement."], "values": {"unscreened_plasma_energy_of_free_electrons_eV": 3.71, "least_unscreened_plasma_energy_over_polarisations_eV": 2.16, "polarisation_of_plasmon_and_onset": "along a", "lowest_plasmon_eV": 12.65, "interband_onset_eV": null, "reflectance_percent": {"450 nm": 38, "550 nm": 53, "633 nm": 54, "650 nm": 54}, "permittivity_at_633_nm": {"ε1": -5.3, "ε2": 11}, "interband_ε2": {"0.5 eV": 45, "0.75 eV": 35, "1 eV": 29, "1.25 eV": 31, "1.5 eV": 19, "2 eV": 11, "3 eV": 7.6, "5 eV": 6.9}, "plasmonic_quality_−ε1/ε2_at_633_nm": 0.48, "colour_CIELAB": {"L*": 77, "a*": -2, "b*": 14, "C*": 14}, "sunlight_absorbed_by_an_opaque_piece_percent": 43, "daylight_through_a_10_nm_film_percent": 45, "width_of_hyperbolic_range_eV": 0.0, "absorption_of_a_small_sphere_in_water_um2_per_um3": {"400 to 700 nm": 27, "700 to 1350 nm": 7.9}, "mean_interband_ε2_from_800_to_2500_nm": 31}, "structure": {"cell": {"a": 4.344, "b": 4.398, "c": 24.999}, "sites": [["Sr", "4i", 0, 0, 0.3535], ["La", "2b", 0, 0.5, 0.5], ["Pd", "4i", 0, 0, 0.0982], ["Pd", "4j", 0.5, 0, 0.2491], ["Ge", "4i", 0, 0, 0.1993], ["Ge", "4j", 0.5, 0, 0.4509]], "relaxed_in": "r²SCAN", "starting_structure": "a calculated one from the Open Quantum Materials Database"}, "ground_state": {"method": "r²SCAN", "program": "dft", "energy_above_hull_meV_per_atom": 0, "magnetic_order": "none"}, "notes_on_the_results": {"notes": ["The free electrons' plasma energy is 3.71 eV (4.3 along a, 4.2 along b and 2.2 along c). The plasmon is given for light polarised along a, where the crystal conducts best. That polarisation's ε₁ first rises through zero at 1.76 eV, but with an ε₂ of 7.6 that is too damped to count as a plasmon. The lowest zero that is sharp, or has little loss, is the plasmon at 12.65 eV.", "For light polarised along a, the ε₂ of the transitions between bands is already over 1 at 0.3 eV, the lowest energy that is looked at, so no onset is given. A clear window, in which it stays under 1 just above the plasmon, is looked for only where the plasmon lies under 5 eV.", "At 633 nm, by axis, ε is 2.3 + 7.6i along a, −2.3 + 16i along b and −16 + 10i along c. Depending on the polarisation, it reflects 33% along a, 53% along b and 78% along c, a contrast of 45 points.", "The absorption of a small sphere of it in water has no strong, clear peak between 0.5 and 5 eV, but rises to 56 μm² per μm³ by 5 eV. The sphere's plasmon needs ε₁ near −3.5 and a small ε₂.", "From 6.22 eV to 8 eV, the highest that is looked at, ε₁ is negative for one polarisation and positive for another, and that is the widest of several such stretches. But to count as hyperbolic it has to be larger in size than ε₂ in both, and no such range is 0.05 eV wide. Within that stretch it comes nearest at 7.96 eV, where ε is 0.76 + 4.5i along a, 0.10 + 3.7i along b and −0.98 + 4.3i along c."]}, "run_times": {"this_property": ["r²SCAN single point with independent-particle optics (11 atoms, 240 k-points, 193 bands, k·p interpolation between the k-points): 3.4 min on 4 vCPUs (AMD EPYC)."]}}